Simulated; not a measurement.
{"formula": "AgInSeS", "space_group": "Cc", "property": "point defect", "of": {"defect": "S vacancy"}, "method": {"name": "HSE06 supercell at one k-point, with the atoms held where r²SCAN+rVV10 left them after a search in PBEsol, and corrected for its size", "program": "VASP 6.6.1, with our DFT code for the band gap and the permittivities, and pydefect 0.10.1 for the correction", "known_error": "Seven anion vacancies' levels were 0.5 eV from measured ones on average."}, "notes": ["Charges from +2 to −2 were calculated, in a supercell of 48 atoms whose images lie 11.1 Å apart. There, at one mean-value k-point, away from Γ, VASP relaxed 13 defect structures with PBEsol, and then, with r²SCAN+rVV10, the best at each charge that the defect held. A relaxation stops, often at its first step in the second functional, once it is predicted to gain under 4 meV more in the first or 8 meV in the second, and that gain is counted. One that runs out of steps may have up to 50 meV left. The size correction (after Kumagai and Oba) uses a static permittivity of 10.2 to 11.0 by axis.", "Only the nearest neighbours are listed, so longer bonds may be left out.", "The remaining notes are on the crystal's structure and ground state.", "r²SCAN+rVV10 puts Cu's and Ag's filled d levels too high, so such a compound's gap is typically 0.6 to 1.1 eV too narrow, and can close."], "structure": {"cell": {"a": 8.453, "b": 8.481, "c": 7.111, "beta": 126.01}, "sites": [["Ag", "4a", 0, 0.1519, 0], ["In", "4a", 0.0113, 0.3753, 0.504], ["Se", "4a", 0.1328, 0.1187, 0.746], ["S", "4a", 0.1329, 0.3884, 0.2602]], "relaxed_in": "r²SCAN+rVV10", "starting_structure": "a calculated one from the Open Quantum Materials Database"}, "values": {"host_band_gap_eV": 1.22, "stable_charges": [2, 0], "transition_levels": [{"charges": "+2/0", "above_valence_band_eV": 0.42, "below_conduction_band_eV": 0.8}]}, "ground_state": {"method": "r²SCAN+rVV10", "program": "our DFT code", "energy_above_hull_meV_per_atom": 5, "magnetic_order": "none"}, "notes_on_the_results": {"notes": ["VASP then ran HSE06 on four of the defect's structures and on the perfect cell, with the atoms held. Those are the states that were stable in r²SCAN or might become so, and the hybrid hasn't tested any other charge. The valence-band top is the perfect cell's highest level, moved by r²SCAN's step from its k-point to the true top, and the gap of 1.2 eV is HSE06's by our DFT code.", "As the Fermi level rises through the gap, the defect's charge goes from +2 to 0. (+2/0) lies 0.42 eV above the valence-band top and 0.80 eV below the conduction-band bottom. It takes more than one electron at once (negative U), and there the charge +1 lies at most 0.42 eV higher (as 0 with a free hole). No negative state was found to be stable in the gap (though the crossing (0/−1) lies only 0.20 eV inside the conduction band).", "Counting from the valence-band top, the study from r²SCAN+rVV10's energies, in the same gap, has (+2/0) at 0.18 eV.", "At a charge of +2, one In atom nearby moves 1.0 Å away from the site, and then has 1 S at 2.45 Å and 2 Se at 2.52 Å, while one other In atom moves 0.8 Å away from the site. At a charge of 0, its 2 nearest In (at first 2.49 Å away) move about 0.45 Å inwards, and its 2 nearest Ag (at first 2.50 to 2.54 Å away) move about 0.8 Å inwards."]}, "run_times": {"this_property": ["Our DFT code, r²SCAN single point, 2 runs (8 atoms): 11 s (48 k-points) and 23 s (200 k-points) on 4 vCPUs (AMD EPYC).", "Our DFT code, r²SCAN single point with band energies (8 atoms, 120 k-points, bands at 172 k-points): 20 s on 16 vCPUs (AMD EPYC).", "Our DFT code, r²SCAN single point with band energies, 2 runs (8 atoms): 12 s (100 k-points, bands at 4 k-points) and 19 s (120 k-points, bands at 5 k-points) on 4 vCPUs (AMD EPYC).", "Our DFT code, HSE06 single point with band energies (8 atoms, 75 k-points, bands at 1 k-point): 78 s on 16 vCPUs (AMD EPYC).", "Our DFT code, r²SCAN DFPT Γ-point phonons, permittivity and Born charges with their ground state (8 atoms, 200 k-points, further k-points of its own for the field's response): 2.6 min on 16 vCPUs (AMD EPYC).", "pydefect, finite-size charge corrections, 19 runs: 2 to 4 s each on 4 vCPUs, summing to 52 s.", "Its runs, timed or not, include those on the perfect crystal, and the semilocal search for the defect's structures."]}}